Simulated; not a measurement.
{"material": "amorphous SiO₂/largely crystalline HfO₂ with an oxide layer of 75% Lu and 25% Pm", "family": "dipole layers between amorphous silica and largely crystalline hafnia", "design": {"dopant": "Pm", "codopant": "Lu", "share": 75}, "added_cations_1e14_per_cm2": {"Lu": 5.44, "Pm": 1.81}, "method": "Learned potentials made this structure. NEP89 quenched the two films, and PET-MAD relaxed them, and then, with every mass set to 25 u, melted the middle of the stack at 5000 K, held it at 3200 K for 4.5 ps, cooled it to 1400 K in 9 ps and then to 100 K, and relaxed it. r²SCAN in our DFT code at 500 eV (PAW, Γ point, dipole correction) then relaxed it for up to 12 steps, towards 0.12 eV/Å. Atoms tagged 0 stayed where the potentials put them, and those tagged 2 moved as one body. The undoped stacks' and crystalline oxides' values were calculated beforehand in our DFT code, with the same PAW files. A threshold shift is the vacuum step of a blank, which is the same stack with a layer of HfO₂, less this stack's. The learned potential is poor for open 4f shells, so it melted La in place of Pm, and only the DFT relaxation tells the two apart. There Pm is trivalent, with its 4f electrons held in the core, so their levels are left out of the gap.", "check_against_measurements": "This method missed its check: for six elements, differences between mean shifts were 0.32 V off, where 0.25 was allowed and predicting no change gives 0.44. That supports a large change's direction, and not its size. The other quantities are unchecked. No measured shift was compared for Lu. No measured shift was compared for Pm.", "limits": "There is no silicon channel, gate metal or fixed charge, and the layer was put at the interface by hand. The potentials have no explicit long-range electrostatics. PET-MAD's energies favour large dipoles more than r²SCAN's do, so it probably exaggerates differences between layers. The slab's free faces can set its gap. The melt's height is fixed by an assumed volume for each oxide, which the added thickness mostly repeats.", "note": "This is one small glass. Its step scatters from glass to glass by 0.6 to 1.2 V, depending on the layer, so only the mean of many is a prediction. A state's shares are as our DFT code divides it among the atoms, and another division would give other shares.", "caution": "Some of these results are doubtful; see the notes after them.", "zero_of_the_shifts": "The blank only adds HfO₂ to HfO₂, which should shift nothing, yet its vacuum step lies 0.26 ± 0.05 V from that of the stack with no layer, for an unknown cause. So the zero of these shifts is unsure by about that much, and those from the blank were mostly more negative than the measured ones.", "threshold_shift_of_all_cells_V": {"mean": -0.288, "standard_error": 0.068, "cells": 128, "mean_from_the_stack_with_no_layer": -0.024}, "r2SCAN": {"vacuum_step_hafnia_less_silica_eV": -0.791, "slab_gap_eV": 4.149, "highest_filled_state_shares": {"Si": 0.0, "O": 0.95, "Hf": 0.04, "Pm": 0.0, "Lu": 0.01}, "lowest_empty_state_shares": {"Si": 0.03, "O": 0.47, "Hf": 0.45, "Pm": 0.01, "Lu": 0.05}, "threshold_shift_V": -0.614, "largest_force_left_eV_per_angstrom": 0.098, "dopants": {"Lu": {"effective_coordination_number": 5.17, "oxygen_bond_angstrom": 2.203, "share_of_its_oxygens_on_Si": 0.46, "share_of_its_oxygens_on_Hf": 0.5}, "Pm": {"effective_coordination_number": 6.09, "oxygen_bond_angstrom": 2.409, "share_of_its_oxygens_on_Si": 0.67, "share_of_its_oxygens_on_Hf": 0.25}}, "Si_O_Si_bridges": 41, "oxygens_on_one_Si": 14, "O_O_bonds": 0}, "structure_from_the_learned_potentials": {"cell_angstrom": [10.5, 10.5, 29.0], "elements": "Si O Si O O Si Si O Si O O O O Si O Si O O O O Si O Si O O Si Si Si O O O O Si O O Si O O O Si O O O Si O Si O O O O O O O Si Si O O O O O O O Si Si Si O Si O O Si O O O Hf O O O Hf Hf O Hf O O O O O O O O O O Hf O O O Hf O O O Hf O O O O O Hf O O O Hf O Hf O Hf Hf O Hf O O O O O Hf Hf O Hf Hf O O O Hf O Hf Hf O O Hf O O O Hf O Hf Hf O Pm O Lu O O O Lu O O Lu Lu Lu O O O O O Pm Lu", "tags": "00001100011011111111101000011110101011010100110101001100111000000000110012211121221212212221111111212211222122122122121112221111221221122122211111111111111111111111", "positions_angstrom": [[4.75, 7.036, 8.667], [2.42, 5.132, 5.921], [0.911, 1.338, 6.186], [9.968, 1.146, 5.417], [2.206, 1.164, 10.511], [7.209, 5.542, 9.307], [4.015, 5.354, 6.299], [6.361, 6.863, 8.877], [9.177, 10.267, 5.85], [10.02, 7.644, 9.634], [6.123, 7.689, 11.92], [8.077, 5.046, 8.02], [0.046, 6.312, 11.857], [3.803, 1.219, 10.766], [6.135, 4.457, 9.935], [9.4, 6.957, 10.947], [3.366, 4.52, 9.995], [8.748, 8.074, 11.965], [4.423, 0.852, 9.318], [1.62, 9.172, 9.494], [1.915, 4.774, 9.38], [4.184, 5.686, 7.908], [4.643, 7.03, 11.734], [8.884, 2.545, 8.132], [4.571, 6.675, 5.511], [6.017, 2.934, 6.274], [1.333, 4.062, 6.515], [9.145, 2.924, 13.678], [10.313, 9.993, 14.881], [3.681, 7.592, 12.884], [4.295, 0.352, 12.043], [9.097, 10.41, 7.49], [0.649, 4.803, 12.034], [2.568, 8.235, 5.53], [2.006, 4.842, 12.841], [8.727, 3.839, 7.159], [0.898, 9.908, 11.893], [6.884, 1.202, 9.92], [7.56, 3.459, 6.069], [7.322, 8.276, 12.806], [10.188, 4.301, 6.521], [1.625, 4.325, 20.049], [1.618, 2.688, 5.68], [0.97, 7.788, 8.883], [1.727, 6.374, 9.067], [1.096, 10.452, 10.401], [4.386, 8.223, 7.607], [10.004, 3.994, 12.824], [6.209, 0.022, 7.526], [10.133, 0.588, 9.866], [0.701, 8.116, 7.348], [10.209, 9.089, 5.33], [0.827, 4.287, 10.48], [4.729, 4.268, 10.762], [6.171, 10.5, 5.896], [0.667, 1.459, 7.786], [8.236, 5.922, 10.507], [4.574, 2.701, 11.237], [4.191, 7.276, 10.177], [5.818, 1.536, 5.434], [7.659, 10.104, 5.32], [1.819, 3.884, 8.036], [4.148, 8.184, 5.984], [5.887, 1.155, 8.636], [1.2, 8.951, 6.044], [4.926, 4.071, 5.881], [9.696, 1.158, 8.376], [5.078, 9.391, 5.395], [7.406, 7.658, 14.299], [4.065, 7.758, 16.827], [1.77, 10.483, 6.056], [5.759, 2.565, 7.845], [2.205, 4.372, 16.059], [4.248, 2.475, 23.256], [0.248, 9.478, 21.667], [9.176, 2.255, 17.818], [7.428, 9.881, 12.908], [0.403, 5.118, 16.388], [6.914, 7.724, 22.153], [6.674, 2.306, 18.104], [4.251, 5.973, 23.255], [3.105, 0.725, 23.678], [6.603, 0.765, 20.107], [5.547, 7.723, 23.625], [0.672, 5.973, 18.159], [0.25, 5.977, 21.667], [5.499, 9.477, 21.669], [4.188, 0.581, 19.456], [0.295, 4.224, 23.622], [8.024, 2.474, 21.864], [8.027, 5.975, 21.862], [0.195, 2.338, 19.446], [6.642, 4.091, 20.027], [1.492, 0.742, 20.008], [6.464, 9.686, 18.025], [4.077, 4.353, 17.014], [7.989, 5.95, 18.862], [9.502, 4.05, 19.573], [8.355, 4.225, 23.675], [2.62, 6.026, 19.396], [5.496, 2.476, 21.669], [3.106, 7.726, 23.677], [4.056, 2.478, 17.663], [1.519, 7.675, 20.037], [0.245, 2.474, 21.664], [9.5, 2.474, 23.252], [3.104, 4.225, 23.68], [4.277, 7.297, 19.633], [5.546, 4.224, 23.625], [9.503, 9.474, 23.256], [6.642, 7.814, 20.096], [9.499, 5.974, 23.252], [0.298, 0.726, 23.624], [5.181, 9.241, 19.521], [1.663, 4.225, 22.151], [2.776, 9.476, 21.865], [10.24, 1.07, 16.353], [5.499, 5.974, 21.668], [3.326, 6.378, 17.412], [8.992, 1.578, 12.766], [8.88, 4.776, 16.494], [8.357, 0.727, 23.68], [4.25, 9.475, 23.254], [6.913, 0.725, 22.154], [3.771, 9.053, 17.775], [0.312, 9.458, 19.574], [7.957, 3.972, 18.199], [4.203, 4.651, 19.179], [2.774, 2.476, 21.866], [2.777, 5.974, 21.865], [5.945, 5.992, 19.47], [5.546, 0.726, 23.626], [1.663, 0.724, 22.15], [9.815, 6.17, 19.696], [6.121, 4.879, 17.421], [8.025, 9.475, 21.871], [1.665, 7.725, 22.151], [2.425, 0.03, 15.516], [8.356, 7.722, 23.679], [0.297, 7.726, 23.623], [6.912, 4.225, 22.151], [9.995, 2.545, 15.032], [7.812, 0.667, 18.459], [5.204, 2.334, 19.502], [5.423, 10.187, 14.83], [6.65, 1.447, 12.18], [4.646, 4.952, 15.141], [9.662, 10.108, 12.934], [3.241, 7.96, 15.413], [4.832, 5.387, 11.96], [8.461, 0.086, 16.598], [2.878, 5.934, 14.347], [9.485, 0.562, 19.611], [5.628, 7.491, 16.552], [2.847, 0.652, 17.657], [1.207, 8.763, 15.859], [6.818, 9.229, 15.918], [0.766, 9.826, 17.608], [1.116, 2.015, 17.636], [7.628, 3.469, 13.887], [0.794, 6.636, 15.26], [9.432, 8.087, 19.45], [6.885, 5.435, 15.184], [3.702, 9.752, 13.918]]}, "structure_after_r2SCAN": {"cell_angstrom": [10.5, 10.5, 29.0], "elements": "Si O Si O O Si Si O Si O O O O Si O Si O O O O Si O Si O O Si Si Si O O O O Si O O Si O O O Si O O O Si O Si O O O O O O O Si Si O O O O O O O Si Si Si O Si O O Si O O O Hf O O O Hf Hf O Hf O O O O O O O O O O Hf O O O Hf O O O Hf O O O O O Hf O O O Hf O Hf O Hf Hf O Hf O O O O O Hf Hf O Hf Hf O O O Hf O Hf Hf O O Hf O O O Hf O Hf Hf O Pm O Lu O O O Lu O O Lu Lu Lu O O O O O Pm Lu", "tags": "00001100011011111111101000011110101011010100110101001100111000000000110012211121221212212221111111212211222122122122121112221111221221122122211111111111111111111111", "positions_angstrom": [[4.75, 7.036, 8.667], [2.42, 5.132, 5.921], [0.911, 1.338, 6.186], [9.968, 1.146, 5.417], [2.109, 1.288, 10.289], [7.168, 5.514, 9.282], [4.015, 5.354, 6.299], [6.361, 6.863, 8.877], [9.177, 10.267, 5.85], [9.976, 7.687, 9.547], [6.002, 7.705, 11.748], [8.077, 5.046, 8.02], [0.001, 6.363, 11.737], [3.714, 1.272, 10.518], [6.053, 4.458, 9.859], [9.336, 6.976, 10.829], [3.25, 4.522, 10.048], [8.636, 8.138, 11.754], [4.308, 0.925, 9.078], [1.633, 9.164, 9.491], [1.831, 4.773, 9.368], [4.184, 5.686, 7.908], [4.542, 7.006, 11.634], [8.884, 2.545, 8.132], [4.571, 6.675, 5.511], [6.017, 2.934, 6.274], [1.333, 4.062, 6.515], [8.665, 3.035, 13.336], [9.902, 10.126, 14.286], [3.473, 7.541, 12.676], [4.074, 0.282, 11.729], [9.097, 10.41, 7.49], [0.336, 4.758, 11.849], [2.568, 8.235, 5.53], [1.642, 4.564, 12.703], [8.727, 3.839, 7.159], [1.001, 10.021, 11.888], [6.701, 1.109, 10.023], [7.56, 3.459, 6.069], [7.227, 8.223, 12.633], [10.188, 4.301, 6.521], [1.097, 4.159, 19.477], [1.618, 2.688, 5.68], [0.97, 7.788, 8.883], [1.691, 6.372, 9.062], [1.147, 10.476, 10.347], [4.386, 8.223, 7.607], [9.482, 4.137, 12.473], [6.209, 0.022, 7.526], [10.102, 0.529, 9.882], [0.701, 8.116, 7.348], [10.209, 9.089, 5.33], [0.594, 4.29, 10.298], [4.672, 4.252, 10.709], [6.171, 10.5, 5.896], [0.667, 1.459, 7.786], [8.196, 5.898, 10.475], [4.498, 2.676, 11.145], [4.08, 7.259, 10.1], [5.818, 1.536, 5.434], [7.659, 10.104, 5.32], [1.819, 3.884, 8.036], [4.148, 8.184, 5.984], [5.887, 1.155, 8.636], [1.2, 8.951, 6.044], [4.926, 4.071, 5.881], [9.696, 1.158, 8.376], [5.078, 9.391, 5.395], [7.242, 7.51, 14.071], [3.555, 7.719, 16.295], [1.77, 10.483, 6.056], [5.759, 2.565, 7.845], [1.722, 4.265, 15.677], [3.738, 2.346, 22.697], [-0.262, 9.349, 21.108], [8.715, 2.202, 17.298], [7.266, 9.81, 12.883], [-0.144, 4.935, 15.819], [6.404, 7.596, 21.594], [6.194, 2.211, 17.544], [3.741, 5.844, 22.696], [2.595, 0.596, 23.118], [6.137, 0.643, 19.541], [5.037, 7.594, 23.066], [0.132, 5.798, 17.608], [-0.26, 5.848, 21.108], [4.988, 9.348, 21.11], [3.715, 0.456, 18.988], [-0.215, 4.095, 23.063], [7.514, 2.346, 21.305], [7.516, 5.846, 21.303], [-0.282, 2.296, 18.918], [6.114, 3.958, 19.48], [1.01, 0.619, 19.426], [6.009, 9.602, 17.447], [3.587, 4.181, 16.519], [7.47, 5.851, 18.358], [8.958, 3.951, 19.087], [7.844, 4.096, 23.116], [2.084, 5.906, 18.799], [4.986, 2.347, 21.11], [2.596, 7.597, 23.118], [3.591, 2.312, 17.16], [0.994, 7.543, 19.469], [-0.265, 2.345, 21.105], [8.99, 2.345, 22.693], [2.594, 4.096, 23.121], [3.761, 7.171, 19.056], [5.036, 4.095, 23.066], [8.992, 9.345, 22.696], [6.132, 7.702, 19.536], [8.989, 5.845, 22.693], [-0.212, 0.597, 23.065], [4.719, 9.132, 18.967], [1.153, 4.096, 21.592], [2.266, 9.347, 21.306], [9.813, 1.072, 15.82], [4.988, 5.845, 21.109], [2.857, 6.305, 16.816], [8.541, 1.675, 12.468], [8.3, 4.75, 15.993], [7.846, 0.598, 23.12], [3.74, 9.346, 22.695], [6.403, 0.596, 21.595], [3.327, 8.983, 17.284], [-0.228, 9.354, 19.023], [7.451, 3.885, 17.683], [3.66, 4.531, 18.637], [2.263, 2.347, 21.307], [2.267, 5.845, 21.306], [5.42, 5.87, 18.938], [5.036, 0.598, 23.067], [1.153, 0.595, 21.591], [9.295, 6.065, 19.15], [5.604, 4.842, 16.945], [7.515, 9.346, 21.312], [1.155, 7.596, 21.592], [1.925, 0.016, 15.108], [7.846, 7.593, 23.12], [-0.213, 7.597, 23.064], [6.402, 4.096, 21.592], [9.617, 2.754, 14.658], [7.35, 0.592, 17.9], [4.734, 2.199, 18.968], [5.023, 10.404, 14.255], [6.163, 1.279, 12.413], [4.188, 4.779, 14.687], [9.402, 10.3, 12.303], [2.642, 8.002, 14.956], [4.791, 5.382, 11.897], [8.008, 0.082, 16.014], [2.456, 5.876, 14.064], [8.994, 0.47, 19.073], [5.085, 7.496, 15.832], [2.316, 0.544, 17.261], [0.603, 8.715, 15.28], [6.377, 9.267, 15.344], [0.196, 9.74, 17.05], [0.65, 1.961, 17.119], [7.113, 3.448, 13.59], [0.305, 6.511, 14.794], [8.91, 7.986, 18.894], [6.357, 5.428, 14.819], [3.184, 9.779, 13.512]]}, "notes_on_the_results": {"known_limit": "Where our DFT code holds a lanthanide's 4f shell in the core, it uses pslibrary's PAW files with an added f projector. That projector was set by agreement with VASP, so a repeat in VASP isn't wholly independent. "}, "run_times": ["melt and quench of 2 cells with the learned potential PET-MAD, 64 runs (164 atoms): 2,552 to 5,030 s each on 4 vCPUs (AMD EPYC, Intel Xeon).", "r²SCAN relaxation in our DFT code, 128 runs (164 atoms): 147 to 1,136 s each on 16 vCPUs (AMD EPYC, Intel Xeon).", "HSE06 single point in our DFT code, 4 runs (164 atoms): 464 to 1,301 s each on 16 vCPUs (AMD EPYC, Intel Xeon)."]}